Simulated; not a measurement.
{"formula": "InGaP2", "space_group": "R3m", "property": "point defect", "of": {"defect": "Cr on Ga's site"}, "method": {"name": "HSE06 supercell at one k-point, with the atoms held where r²SCAN left them after a search in PBEsol, and corrected for its size", "program": "VASP 6.6.1, with our DFT code for the band gap and the permittivities, and pydefect 0.10.1 for the correction", "known_error": "Twelve levels of V to Ni in five semiconductors, none an oxide or halide, lay 0.2 eV too near the valence band on average and up to 0.75."}, "notes": ["Charges from +3 to −3 were calculated, in a supercell of 48 atoms whose images lie 10.6 Å apart. There, at one mean-value k-point, away from Γ, VASP relaxed 38 defect structures with PBEsol, and then, with r²SCAN, the best at each charge that the defect held. A relaxation stops, often at its first step in the second functional, once it is predicted to gain under 4 meV more in the first or 8 meV in the second, and that gain is counted. One that runs out of steps may have up to 50 meV left. The size correction (after Kumagai and Oba) uses a static permittivity of 12.2 to 12.4 by axis.", "VASP then ran HSE06 on five of the defect's structures and on the perfect cell, with the atoms held. Those are the states that were stable in r²SCAN or might become so, with any other spin that lay lowest in PBEsol but that neither of the two could hold, and the hybrid hasn't tested any other charge. The valence-band top is the perfect cell's highest level, moved by r²SCAN's step from its k-point to the true top, and the gap of 1.5 eV is HSE06's by our DFT code.", "Where Cr has a partly filled d or f shell, its levels are less sure, since its structures and spins come from semilocal functionals, and a hybrid too can misplace such a shell.", "Only the nearest neighbours are listed, so longer bonds may be left out."], "caution": "The crystal's structure or ground state is in some doubt; see the notes after the results.", "values": {"host_band_gap_eV": 1.49, "stable_charges": [0, -1], "transition_levels": [{"charges": "0/-1", "above_valence_band_eV": 0.67, "below_conduction_band_eV": 0.82}]}, "structure": {"cell": {"a": 4.014, "c": 19.761}, "sites": [["In", "3a", 0, 0, 0], ["Ga", "3a", 0, 0, 0.4997], ["P", "3a", 0, 0, 0.1293], ["P", "3a", 0, 0, 0.6187]], "relaxed_in": "r²SCAN", "starting_structure": "a calculated one from the Materials Project"}, "ground_state": {"method": "r²SCAN", "program": "our DFT code", "energy_above_hull_meV_per_atom": 42, "magnetic_order": "none"}, "notes_on_the_results": {"notes": ["As the Fermi level rises through the gap, the defect's charge goes from 0 to −1. (0/−1) lies 0.67 eV above the valence-band top and 0.82 eV below the conduction-band bottom. No positive state was found to be stable in the gap (though the crossing (+1/0) lies only 0.15 eV inside the valence band).", "Counting from the valence-band top, the study from r²SCAN's energies, in the same gap, has (+1/0) at 0.11 eV; (0/−1) at 0.87 eV.", "At a charge of 0, with three unpaired electrons and 86% of the atoms' spin on one Cr, it has 4 P at 2.33 to 2.40 Å, where Ga had 4 P at 2.35 to 2.43 Å. At a charge of −1, with four unpaired electrons and 90% of the atoms' spin on one Cr, it has 4 P at 2.37 to 2.43 Å, where Ga had 4 P at 2.35 to 2.43 Å.", "In HSE06 some of the charge is in a band at a charge of +3, so that state is left out.", "The remaining notes are on the crystal's structure and ground state.", "Another structure of this formula, one from Alexandria in space group I-42d, lies 30 meV per atom below the crystal.", "At its size, the gap in r²SCAN is typically 20 to 40% too narrow, by our tests, and can be under half the real one."]}, "run_times": {"this_property": ["Our DFT code, r²SCAN single point (4 atoms, 108 k-points): 6 s on 4 vCPUs (AMD EPYC).", "Our DFT code, HSE06 single point with band energies (4 atoms, 196 k-points, bands at 1 k-point): 26 s on 16 vCPUs (AMD EPYC).", "Our DFT code, r²SCAN single point with band energies (4 atoms, 196 k-points, bands at 4 k-points): 5 s on 4 vCPUs (AMD EPYC).", "Our DFT code, r²SCAN DFPT Γ-point phonons, permittivity and Born charges with their ground state (4 atoms, 256 k-points, 864-point k-mesh for the density and further k-points of its own for the field's response): 25 s on 16 vCPUs (AMD EPYC).", "pydefect, finite-size charge corrections, 44 runs: 2 to 3 s each on 4 vCPUs, summing to 1.9 min.", "Its runs, timed or not, include those on the perfect crystal, and the semilocal search for the defect's structures."]}}